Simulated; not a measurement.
{"material": "Cr(110) on B-ended HfB₂(0001) (aluminium diboride structure)", "family": "metal films on borides", "design": {"metal": "Cr(110)", "substrate": "HfB2(0001):B"}, "interface": "Cr(110) on B-ended HfB₂(0001) (aluminium diboride structure)", "metal_structure": "bcc", "model": "A clean film on a clean face, at 0 K. It is strained to a common cell with at least six of its atoms to a layer, and never to a smaller one or a multiple of that, even where the two lattices match, so it usually meets the face at many different sites. The work of adhesion is the work to part them, or twice the metal's surface energy if that is less. The contact angle follows from it by the Young–Dupré equation.", "method": "r²SCAN+rVV10 with PAW at 450 eV, in our DFT code. The learned potential PET-MAD searched for the face's reconstruction and the film's placing, and DFT relaxed the lowest that it found, with the ceramic's lower half held and the film's outer layers rigid. There is no dipole correction. Each material's crystal and surface energy, and an insulator's band edges, were calculated once beforehand, and aren't among this design's timed runs.", "check_against_measurements": {"summary": "The work of adhesion was compared with published wetting, mostly read at second hand (Samsonov 1973, Passerone 2006 and 2007, and others). Nearly all is of liquid drops, whose works were divided by 0.78, the median ratio of the liquids' measured tensions to the calculated surface energies. On 18 pairs, changes were 1.21 J/m² off, against 1.36 for predicting none. All 18 were calculated to wet fully, though 13 were measured at over 90°, perhaps on oxidised faces. Each value is then twice the metal's surface energy, whatever the substrate. With one disputed pair, Cu on TiB₂, the method is no better than predicting no change. The height is unchecked. Those pairs are all on TiB₂, ZrB₂ and HfB₂, so the other borides are unchecked, as are films of Sb, Bi and compounds.", "properties": {"work of adhesion": {"bar": "missed, with an error in a change of 1.21 J/m² where at most 0.45 was allowed, and 55% of signs right where 80% were needed", "least_change_taken_as_resolved": "1.3 J/m²"}}}, "warnings": ["This method makes chromium far too magnetic, with 2.4 to 2.8 μB inside test films and a lattice constant of 2.945 Å in our DFT code, and 2.7 μB and 2.950 Å for the crystal in VASP, against a measured 0.62 μB and 2.884 Å (as quoted by Harris-Lee et al. 2021, arXiv:2103.02532). Held nonmagnetic, in cells of other strains, its surface energy was a quarter higher, and its work to part about 0.1 J/m² higher on three oxides and 1.0 higher on one nitride. So its values needn't be real chromium's.", "The pair was screened for reactions by a potential with no spin, which can miss this metal's."], "caution": "Some of these results are doubtful; see the notes after them.", "work_of_adhesion_J_per_m2": 5.52, "work_to_part_J_per_m2": 5.52, "work_to_part_before_sides_relax_J_per_m2": 6.05, "work_to_part_by_PET_MAD_J_per_m2": 5.59, "given_back_as_sides_relax_J_per_m2": {"film": 0.2, "ceramic": 0.32}, "contact_angle_degrees": 40, "metal_surface_energy_J_per_m2": 3.13, "ceramic_surface_energy_mean_of_both_faces_J_per_m2": 4.41, "first_layer_above_highest_ceramic_atom_angstrom": 1.74, "first_layer_to_nearest_ceramic_atom": {"Cr–Hf": {"least_angstrom": 3.28, "mean_angstrom": 3.76, "film_atoms": 16, "film_atoms_near_the_least": 4, "near_means_within_angstrom": 0.35}, "Cr–B": {"least_angstrom": 2.08, "mean_angstrom": 2.18, "film_atoms": 16, "film_atoms_near_the_least": 16, "near_means_within_angstrom": 0.35}}, "in_the_top_angstrom_of_a_cell_of_the_bare_face": "2 B", "area_angstrom2": 93.5, "film_principal_strains": [0.0078, -0.0549], "angle_as_laid_between_film_shortest_in_plane_bond_and_face_shortest_repeat_degrees": 7.6, "k_mesh": [3, 2, 1], "structure_relaxed_by_PET_MAD": {"cell_angstrom": [[-1.566, 8.138, 0.0], [-10.963, -2.713, 0.0], [0.0, 0.0, 27.45]], "elements": ["Hf", "Hf", "Hf", "Hf", "Hf", "Hf", "Hf", "Hf", "Hf", "Hf", "Hf", "B", "B", "B", "B", "B", "B", "B", "B", "B", "B", "B", "B", "B", "B", "B", "B", "B", "B", "B", "B", "B", "B", "Hf", "Hf", "Hf", "Hf", "Hf", "Hf", "Hf", "Hf", "Hf", "Hf", "Hf", "B", "B", "B", "B", "B", "B", "B", "B", "B", "B", "B", "B", "B", "B", "B", "B", "B", "B", "B", "B", "B", "B", "Hf", "Hf", "Hf", "Hf", "Hf", "Hf", "Hf", "Hf", "Hf", "Hf", "Hf", "B", "B", "B", "B", "B", "B", "B", "B", "B", "B", "B", "B", "B", "B", "B", "B", "B", "B", "B", "B", "B", "B", "Cr", "Cr", "Cr", "Cr", "Cr", "Cr", "Cr", "Cr", "Cr", "Cr", "Cr", "Cr", "Cr", "Cr", "Cr", "Cr", "Cr", "Cr", "Cr", "Cr", "Cr", "Cr", "Cr", "Cr", "Cr", "Cr", "Cr", "Cr", "Cr", "Cr", "Cr", "Cr", "Cr", "Cr", "Cr", "Cr", "Cr", "Cr", "Cr", "Cr", "Cr", "Cr", "Cr", "Cr", "Cr", "Cr", "Cr", "Cr", "Cr", "Cr", "Cr", "Cr", "Cr", "Cr", "Cr", "Cr", "Cr", "Cr", "Cr", "Cr", "Cr", "Cr", "Cr", "Cr"], "positions_angstrom": [[-9.397, 0.0, 5.5], [-10.963, 2.713, 5.5], [-6.264, 0.0, 5.5], [-7.831, 2.713, 5.5], [-9.397, 5.426, 5.5], [-3.132, 0.0, 5.5], [-4.698, 2.713, 5.5], [-6.264, 5.426, 5.5], [-10.963, -2.713, 5.5], [-1.566, 2.713, 5.5], [-3.132, 5.426, 5.5], [-9.396, 1.808, 7.176], [-10.962, 4.521, 7.176], [-6.264, 1.808, 7.176], [-7.83, 4.521, 7.176], [-7.83, -0.904, 7.176], [-3.132, 1.808, 7.176], [-4.698, 4.521, 7.176], [-4.698, -0.904, 7.176], [-10.962, -0.904, 7.176], [-1.566, 4.521, 7.176], [-3.132, 7.234, 7.176], [-7.831, 0.905, 7.176], [-9.398, 3.617, 7.176], [-4.699, 0.905, 7.176], [-6.265, 3.617, 7.176], [-7.831, 6.33, 7.176], [-1.567, 0.905, 7.176], [-3.133, 3.617, 7.176], [-4.699, 6.33, 7.176], [-9.398, -1.808, 7.176], [-10.964, 0.905, 7.176], [-1.567, 6.33, 7.176], [-9.397, -0.0, 8.914], [-10.963, 2.713, 8.914], [-6.265, -0.0, 8.914], [-7.831, 2.713, 8.914], [-9.397, 5.425, 8.914], [-3.132, -0.0, 8.914], [-4.698, 2.713, 8.914], [-6.265, 5.425, 8.914], [0.0, 0.0, 8.914], [-1.566, 2.713, 8.914], [-3.132, 5.425, 8.914], [-9.394, 1.811, 10.665], [-10.959, 4.535, 10.668], [-6.26, 1.796, 10.669], [-7.828, 4.518, 10.666], [-7.832, -0.916, 10.676], [-3.138, 1.803, 10.65], [-4.692, 4.517, 10.65], [-4.697, -0.918, 10.653], [-10.97, -0.899, 10.654], [-1.56, 4.533, 10.643], [-3.132, 7.242, 10.647], [-7.827, 0.899, 10.645], [-9.391, 3.627, 10.675], [-4.7, 0.894, 10.65], [-6.255, 3.61, 10.656], [-7.83, 6.313, 10.665], [-1.57, 0.907, 10.647], [-3.135, 3.623, 10.653], [-4.694, 6.328, 10.648], [-9.394, -1.809, 10.667], [-10.969, 0.917, 10.658], [-1.559, 6.343, 10.663], [-9.424, 0.018, 12.37], [-10.943, 2.752, 12.394], [-6.26, -0.051, 12.385], [-7.805, 2.708, 12.38], [-9.392, 5.415, 12.462], [-3.154, -0.007, 12.383], [-4.683, 2.696, 12.383], [-6.229, 5.388, 12.397], [-0.019, 0.043, 12.404], [-1.606, 2.724, 12.357], [-3.107, 5.457, 12.37], [-9.363, 1.702, 14.186], [-10.992, 4.662, 14.17], [-6.293, 1.735, 14.25], [-7.703, 4.428, 14.164], [-7.808, -0.854, 14.263], [-3.264, 1.788, 14.223], [-4.582, 4.563, 14.109], [-4.682, -1.005, 14.119], [-11.11, -0.842, 14.106], [-1.542, 4.586, 13.937], [-3.149, 7.29, 14.097], [-7.815, 0.882, 13.902], [-9.398, 3.578, 14.313], [-4.737, 0.784, 14.096], [-6.116, 3.596, 14.131], [-7.789, 6.199, 14.182], [-1.68, 0.922, 14.111], [-3.021, 3.667, 14.213], [-4.651, 6.338, 14.084], [-9.514, -1.687, 14.142], [-11.023, 0.951, 14.116], [-1.54, 6.387, 14.245], [-12.821, 5.626, 15.593], [-13.781, 9.825, 15.944], [-15.714, 5.29, 15.537], [-16.621, 9.043, 16.026], [-18.513, 4.648, 15.92], [-19.381, 8.521, 16.027], [-21.184, 3.705, 16.06], [-22.046, 7.82, 16.189], [-11.909, 8.142, 15.935], [-11.198, 3.905, 16.103], [-14.647, 7.565, 15.948], [-14.127, 3.162, 15.729], [-17.535, 6.956, 16.041], [-16.941, 2.691, 15.558], [-20.284, 6.207, 15.933], [-19.553, 2.076, 16.012], [-13.358, 7.771, 17.848], [-12.668, 3.725, 17.886], [-16.082, 7.096, 17.891], [-15.4, 3.105, 17.755], [-18.878, 6.492, 17.954], [-18.121, 2.45, 17.881], [-21.615, 5.757, 17.976], [-20.863, 1.718, 18.002], [-11.648, 6.084, 17.901], [-12.442, 10.127, 17.989], [-14.364, 5.395, 17.757], [-15.206, 9.502, 17.902], [-17.099, 4.769, 17.811], [-17.965, 8.899, 17.908], [-19.852, 4.132, 17.919], [-20.668, 8.162, 17.971], [-13.021, 5.778, 19.868], [-13.804, 9.847, 19.868], [-15.762, 5.1, 19.868], [-16.545, 9.169, 19.868], [-18.502, 4.422, 19.868], [-19.285, 8.491, 19.868], [-21.243, 3.744, 19.868], [-22.026, 7.813, 19.868], [-12.042, 8.152, 19.868], [-11.259, 4.083, 19.868], [-14.783, 7.474, 19.868], [-14.0, 3.405, 19.868], [-17.524, 6.796, 19.868], [-16.74, 2.726, 19.868], [-20.264, 6.117, 19.868], [-19.481, 2.048, 19.868], [-13.412, 7.813, 21.95], [-12.629, 3.744, 21.95], [-16.153, 7.135, 21.95], [-15.37, 3.066, 21.95], [-18.894, 6.456, 21.95], [-18.111, 2.387, 21.95], [-21.635, 5.778, 21.95], [-20.852, 1.709, 21.95], [-11.65, 6.117, 21.95], [-12.433, 10.186, 21.95], [-14.391, 5.439, 21.95], [-15.174, 9.508, 21.95], [-17.132, 4.761, 21.95], [-17.915, 8.83, 21.95], [-19.873, 4.083, 21.95], [-20.656, 8.152, 21.95]]}, "structure_relaxed_by_DFT": {"cell_angstrom": [[-1.566, 8.138, 0.0], [-10.963, -2.713, 0.0], [0.0, 0.0, 27.45]], "elements": ["Hf", "Hf", "Hf", "Hf", "Hf", "Hf", "Hf", "Hf", "Hf", "Hf", "Hf", "B", "B", "B", "B", "B", "B", "B", "B", "B", "B", "B", "B", "B", "B", "B", "B", "B", "B", "B", "B", "B", "B", "Hf", "Hf", "Hf", "Hf", "Hf", "Hf", "Hf", "Hf", "Hf", "Hf", "Hf", "B", "B", "B", "B", "B", "B", "B", "B", "B", "B", "B", "B", "B", "B", "B", "B", "B", "B", "B", "B", "B", "B", "Hf", "Hf", "Hf", "Hf", "Hf", "Hf", "Hf", "Hf", "Hf", "Hf", "Hf", "B", "B", "B", "B", "B", "B", "B", "B", "B", "B", "B", "B", "B", "B", "B", "B", "B", "B", "B", "B", "B", "B", "Cr", "Cr", "Cr", "Cr", "Cr", "Cr", "Cr", "Cr", "Cr", "Cr", "Cr", "Cr", "Cr", "Cr", "Cr", "Cr", "Cr", "Cr", "Cr", "Cr", "Cr", "Cr", "Cr", "Cr", "Cr", "Cr", "Cr", "Cr", "Cr", "Cr", "Cr", "Cr", "Cr", "Cr", "Cr", "Cr", "Cr", "Cr", "Cr", "Cr", "Cr", "Cr", "Cr", "Cr", "Cr", "Cr", "Cr", "Cr", "Cr", "Cr", "Cr", "Cr", "Cr", "Cr", "Cr", "Cr", "Cr", "Cr", "Cr", "Cr", "Cr", "Cr", "Cr", "Cr"], "positions_angstrom": [[-9.397, 0.0, 5.5], [-10.963, 2.713, 5.5], [-6.264, 0.0, 5.5], [-7.831, 2.713, 5.5], [-9.397, 5.426, 5.5], [-3.132, 0.0, 5.5], [-4.698, 2.713, 5.5], [-6.264, 5.426, 5.5], [-10.963, -2.713, 5.5], [-1.566, 2.713, 5.5], [-3.132, 5.426, 5.5], [-9.396, 1.808, 7.176], [-10.962, 4.521, 7.176], [-6.264, 1.808, 7.176], [-7.83, 4.521, 7.176], [-7.83, -0.904, 7.176], [-3.132, 1.808, 7.176], [-4.698, 4.521, 7.176], [-4.698, -0.904, 7.176], [-10.962, -0.904, 7.176], [-1.566, 4.521, 7.176], [-3.132, 7.234, 7.176], [-7.831, 0.905, 7.176], [-9.398, 3.617, 7.176], [-4.699, 0.905, 7.176], [-6.265, 3.617, 7.176], [-7.831, 6.33, 7.176], [-1.567, 0.905, 7.176], [-3.133, 3.617, 7.176], [-4.699, 6.33, 7.176], [-9.398, -1.808, 7.176], [-10.964, 0.905, 7.176], [-1.567, 6.33, 7.176], [-9.397, 0.0, 8.914], [-10.963, 2.713, 8.914], [-6.265, 0.0, 8.914], [-7.831, 2.713, 8.914], [-9.397, 5.425, 8.914], [-3.132, 0.0, 8.914], [-4.698, 2.713, 8.914], [-6.265, 5.425, 8.914], [0.0, 0.0, 8.914], [-1.566, 2.713, 8.914], [-3.132, 5.425, 8.914], [-9.394, 1.813, 10.658], [-10.958, 4.532, 10.658], [-6.262, 1.798, 10.662], [-7.831, 4.52, 10.659], [-7.832, -0.909, 10.666], [-3.136, 1.804, 10.643], [-4.695, 4.518, 10.644], [-4.702, -0.913, 10.647], [-10.966, -0.901, 10.647], [-1.563, 4.53, 10.639], [-3.132, 7.24, 10.64], [-7.831, 0.9, 10.642], [-9.396, 3.626, 10.666], [-4.702, 0.896, 10.644], [-6.262, 3.613, 10.645], [-7.832, 6.32, 10.657], [-1.57, 0.906, 10.642], [-3.134, 3.622, 10.649], [-4.696, 6.329, 10.642], [-9.396, -1.809, 10.659], [-10.969, 0.915, 10.656], [-1.559, 6.34, 10.657], [-9.415, 0.015, 12.37], [-10.956, 2.742, 12.402], [-6.266, -0.037, 12.396], [-7.807, 2.707, 12.373], [-9.393, 5.424, 12.443], [-3.148, -0.013, 12.368], [-4.687, 2.698, 12.372], [-6.245, 5.4, 12.381], [-0.011, 0.032, 12.387], [-1.596, 2.721, 12.358], [-3.113, 5.446, 12.365], [-9.384, 1.752, 14.126], [-10.983, 4.625, 14.13], [-6.27, 1.762, 14.218], [-7.74, 4.429, 14.127], [-7.854, -0.851, 14.213], [-3.216, 1.776, 14.134], [-4.607, 4.536, 14.103], [-4.692, -0.991, 14.101], [-11.061, -0.863, 14.076], [-1.564, 4.573, 13.975], [-3.145, 7.273, 14.078], [-7.835, 0.907, 13.945], [-9.372, 3.578, 14.256], [-4.722, 0.815, 14.077], [-6.162, 3.601, 14.088], [-7.796, 6.225, 14.155], [-1.651, 0.925, 14.09], [-3.065, 3.642, 14.158], [-4.661, 6.329, 14.065], [-9.476, -1.706, 14.11], [-11.023, 0.939, 14.12], [-1.544, 6.392, 14.18], [-12.876, 5.658, 15.728], [-13.736, 9.801, 16.061], [-15.731, 5.252, 15.642], [-16.614, 9.05, 16.107], [-18.511, 4.562, 16.053], [-19.346, 8.475, 16.092], [-21.171, 3.661, 16.112], [-22.02, 7.81, 16.216], [-11.956, 8.117, 16.025], [-11.222, 3.925, 16.164], [-14.696, 7.532, 16.032], [-14.076, 3.175, 15.808], [-17.53, 6.904, 16.117], [-16.892, 2.67, 15.664], [-20.265, 6.137, 16.015], [-19.548, 2.056, 16.066], [-13.37, 7.77, 18.096], [-12.645, 3.702, 18.089], [-16.111, 7.102, 18.113], [-15.389, 3.062, 17.996], [-18.882, 6.461, 18.148], [-18.111, 2.393, 18.09], [-21.608, 5.744, 18.153], [-20.849, 1.689, 18.194], [-11.637, 6.083, 18.106], [-12.426, 10.13, 18.18], [-14.364, 5.392, 17.971], [-15.181, 9.481, 18.106], [-17.103, 4.749, 18.04], [-17.94, 8.835, 18.14], [-19.851, 4.084, 18.145], [-20.657, 8.139, 18.165], [-13.011, 5.757, 20.212], [-13.794, 9.826, 20.212], [-15.752, 5.079, 20.212], [-16.535, 9.148, 20.212], [-18.493, 4.401, 20.212], [-19.276, 8.47, 20.212], [-21.234, 3.723, 20.212], [-22.017, 7.792, 20.212], [-12.032, 8.131, 20.212], [-11.249, 4.062, 20.212], [-14.773, 7.453, 20.212], [-13.99, 3.384, 20.212], [-17.514, 6.774, 20.212], [-16.731, 2.706, 20.212], [-20.255, 6.096, 20.212], [-19.472, 2.027, 20.212], [-13.403, 7.792, 22.294], [-12.62, 3.723, 22.294], [-16.144, 7.114, 22.294], [-15.36, 3.045, 22.294], [-18.884, 6.435, 22.294], [-18.101, 2.366, 22.294], [-21.625, 5.757, 22.294], [-20.842, 1.688, 22.294], [-11.641, 6.096, 22.294], [-12.424, 10.165, 22.294], [-14.382, 5.418, 22.294], [-15.165, 9.487, 22.294], [-17.122, 4.74, 22.294], [-17.905, 8.809, 22.294], [-19.863, 4.062, 22.294], [-20.646, 8.131, 22.294]]}, "notes_on_the_results": {"warnings": ["Some of the ceramic's atoms have moments in the joined cell, so its bare slab was relaxed with spin too, from those moments. That lowered it by 0.02 J/m², with moments that ended at up to 0.15 μB. The work to part allows for this, though only roughly, since the two cells' moments needn't be arranged alike. The ceramic's surface energy doesn't.", "The ceramic's top, from which the height is taken, is at its highest B, and 0.21 Å above the bare face's. Of the atoms in its outer 1 Å, 6 of 22 B have risen by 0.11 to 0.21 Å and 1 of 22 B has sunk by 0.10 Å. The rest have kept their heights within 0.1 Å."]}, "run_times": ["search of a film's placings with PET-MAD (163 atoms): 99 s on 16 vCPUs (AMD EPYC).", "r²SCAN+rVV10 relaxation of a slab in our DFT code (163 atoms): 3,145 s on 60 vCPUs (AMD EPYC).", "r²SCAN+rVV10 relaxation of a slab in our DFT code, 6 runs (64 to 99 atoms): 56 to 1,745 s each on 16 vCPUs (AMD EPYC)."]}